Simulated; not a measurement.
{"formula": "Rb2LiPdBr6", "space_group": "R-3m", "property": "relaxed structure and formation energy", "method": {"name": "r²SCAN+rVV10", "program": "dft"}, "notes": ["A learned potential took the relaxation's first steps, and DFT finished it. No distortion of lower symmetry was looked for, except any that an order of spins or orbitals brings, so the crystal may be unstable against one.", "The hull is built from a list of measured and predicted phases of these elements, in the same method. Most of those were relaxed by a learned potential and then loosely by DFT, which in a few left the potential's cell as it was.", "In our tests the cohesive energies of 22 transition metals missed by 0.4 eV per atom on average, and a compound carries its elements' errors in proportion.", "The states at the Fermi level are averaged over about 0.1 eV.", "A label such as Rb1 counts that element's sites, in the structure's order.", "The formation energy is relative to bcc Rb, bcc Li, fcc Pd (ferromagnetic in r²SCAN+rVV10, unlike the real metal; the moments lower that metal by about 10 meV per Pd atom) and solid Br₂.", "Our list of phases has no other structure of this formula, so none was compared.", "Without a U, r²SCAN+rVV10 can turn an insulating oxide or halide with moments into a metal.", "r²SCAN+rVV10 can give a metal moments that are too large, or that the real one lacks, and can choose the wrong order."], "caution": "Some of these results are doubtful; see the notes after them.", "structure": {"cell": {"a": 7.304, "c": 37.269}, "sites": [["Rb", "6c", 0, 0, 0.1231], ["Rb", "6c", 0, 0, 0.2956], ["Li", "6c", 0, 0, 0.4185], ["Pd", "3a", 0, 0, 0], ["Pd", "3b", 0, 0, 0.5], ["Br", "18h", 0.1659, 0.8341, 0.4606], ["Br", "18h", 0.1641, 0.8359, 0.0399]], "relaxed_in": "r²SCAN+rVV10", "before_relaxation": {"source": "a calculated one from the Alexandria database", "space_group": "R-3m", "cell": {"a": 7.449, "c": 38.651}, "sites": [["Rb", "6c", 0, 0, 0.1217], ["Rb", "6c", 0, 0, 0.2981], ["Li", "6c", 0, 0, 0.4199], ["Pd", "3a", 0, 0, 0], ["Pd", "3b", 0, 0, 0.5], ["Br", "18h", 0.1632, 0.8368, 0.4611], ["Br", "18h", 0.1638, 0.8362, 0.0389]]}}, "values": {"formation_energy_eV_per_atom": -1.294, "energy_above_hull_meV_per_atom": 37, "cohesive_energy_eV_per_atom": 2.96, "band_gap_eV": 0.0, "states_at_fermi_level_per_eV_per_atom": 0.21, "unenhanced_sommerfeld_coefficient_mJ_per_K2_per_mol_of_atoms": 0.5, "density_g_per_cm3": 4.42, "volume_Å3_per_atom": 28.69, "magnetic_order": "ferromagnetic", "kind_of_order_is_decided_in_this_method": false, "net_moment_μB_per_formula_unit": 1.0, "dimensions_of_bonding": 3, "is_polar": false, "nearest_neighbours_Å": {"Pd–Br": 2.55, "Li–Br": 2.62, "Rb–Br": 3.6}, "neighbours": {"Rb1 and Rb2": "12 Br at 3.60 to 3.95 Å", "Li": "6 Br (3 at 2.62 and 3 at 2.73 Å) [LiBr₆ octahedron, angles 86 to 93°]", "Pd1 and Pd2": "6 Br at 2.55 to 2.56 Å [PdBr₆ octahedron]", "Br1 and Br2": "1 Pd at 2.55 to 2.56 Å, 1 Li at 2.62 to 2.73 Å and 4 Rb at 3.60 to 3.95 Å"}, "shortest_distances_of_other_pairs_Å": {"Li–Pd": 3.04}, "lowest_mixture_of_other_formulas": [{"formula": "Rb2PdBr6", "space_group": "Fm-3m", "share_of_atoms": 0.45, "formation_energy_eV_per_atom": -1.149, "structure_is_from": "the Materials Project"}, {"formula": "RbPdBr3", "space_group": "Pm-3m", "share_of_atoms": 0.25, "formation_energy_eV_per_atom": -1.071, "structure_is_from": "the Materials Project"}, {"formula": "LiBr", "space_group": "Fm-3m", "share_of_atoms": 0.15, "formation_energy_eV_per_atom": -1.736, "structure_is_from": "the Materials Project"}, {"formula": "Rb2LiBr3", "space_group": "Pnma", "share_of_atoms": 0.15, "formation_energy_eV_per_atom": -1.908, "structure_is_from": "Alexandria"}], "energy_above_that_mixture_meV_per_atom": 37}, "notes_on_the_results": {"notes": ["Through its 6 Br, Li shares a face with 1 Pd, and corners with 3 Pd. Through its 6 Br, Pd1 shares corners with 6 Li. Through its 6 Br, Pd2 shares faces with 2 Li. That count leaves out Rb.", "The magnetic order is undecided, since the lowest states are too close to rank with confidence.", "The Pd ions lie on a symmetry axis and, by a rough count from the net moment, may have their d level partly filled. Uniform strains that split it led to no clearly lower state, but no run started from a Jahn–Teller distortion that alternates from ion to ion. So r²SCAN+rVV10 could have missed a gap that needs such a distortion, or an order of the orbitals or charges.", "It has no gap, as the valence and conduction bands overlap, by at least 0.35 eV."], "on_the_method": {"known_error": "On compounds with a large volume per atom in our tests, it missed measured formation enthalpies by 0.06 eV per atom and volumes by 1.7% on average. Its competing phases and elements may have used any of our builds. Put on one zero, their energies agreed within 0.13 meV per atom in nine of ten, but about one magnetic run in fifty ended in another state."}}, "run_times": {"relaxation_and_ground_state": ["The learned potential PET-MAD, first guess at the structure, which DFT may not use (20 atoms): 18 s on 4 vCPUs (AMD EPYC).", "r²SCAN+rVV10 single point, 3 runs (20 atoms): from 15 s (32 k-points, light settings) to 34 s (25 k-points, spin-polarised, light settings) on 4 vCPUs (Intel Xeon), summing to 73 s.", "r²SCAN+rVV10 single point, 13 runs (spin-polarised): from 5 s (20 atoms, 32 k-points, light settings) to 1.9 min (40 atoms, 98 k-points) on 16 vCPUs, summing to 7.2 min.", "r²SCAN+rVV10 relaxation (20 atoms, 64 k-points, spin-polarised, 5 steps): 27 s on 16 vCPUs (Intel Xeon).", "r²SCAN+rVV10 single point with band energies, 4 runs (20 atoms, 196 k-points, spin-polarised): from 26 s (bands at 14 k-points) to 35 s (bands at 19 k-points) on 16 vCPUs (Intel Xeon), summing to 2.0 min.", "Together these used 2.7 vCPU-hours."]}}